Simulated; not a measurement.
{"material": "amorphous W₅₂Zr₄₈", "nominal_atomic_percent": {"W": 52.0, "Zr": 48.0}, "how_its_cells_were_made": "The learned potential PET-MAD-S 1.6 cooled 6 melts of about 100 atoms (starting temperature 2500 to 2900 K) at 20 to 23 K/ps, with its pressure corrected to DFT's, to 45% of their starting temperature, and then to 300 K in a few ps. VASP, in r²SCAN at one k-point, without spin, then relaxed each glass's atoms and volume at 0 K. So fast a quench leaves more disorder than a real glass has, and the composition may really crystallise or unmix.", "cells": 6, "density": {"method": "The volume that VASP's r²SCAN gave after the learned potential's quench.", "known_error": "Against 31 measured amorphous metals it was 3% high on average, and its root-mean-square error in a change was 9%.", "g_per_cm3": 11.8}, "resistivity": {"method": "Calculated by the Kubo–Greenwood formula, in r²SCAN without spin, by our plane-wave PAW DFT code, at 500 eV on a shifted 3×3×3 mesh. The formula's delta function is broadened to a half-width of 0.1 eV at 1/e of its height. The cells' conductivities are averaged over the axes and then over the cells. The structure is VASP's relaxed one, with no thermal motion, so the temperature enters only by the Fermi function. Spin–orbit coupling, localisation beyond the cell, and a real sample's impurities, voids and surfaces are left out.", "known_error": "It narrowly missed our bar on 93 measured amorphous metals with under 40% of Mn, Fe and Co. It was about 10% low on average, and the root-mean-square error of the logarithm was 26% (32% among films), against 53% for one constant. By a split made afterwards, the 71 that are based on transition metals give 21% against 28%, with 83% of clearly different pairs in the right order, where our bar is 85%. All ten that measure over 300 µΩ cm came out at 0.4 to 0.7 of that. Only one of the 93 held nitrogen, and none was a boride or phosphide of an early transition metal.", "numerical_tests": "In tests on other cells, a 4×4×4 mesh moved seven resistivities by −2 to +7%. In PBEsol, 200 atoms moved three glasses' by about 1%, and raised a better conductor's by 19%. Our own sum on VASP's matrix elements agreed within 3% in three cells, in r²SCAN and PBEsol.", "cautions": ["Some of these results are doubtful; see the notes after them."], "at_300_k_microohm_cm": 151.0, "its_standard_error_over_the_cells": 3.0, "by_cell_microohm_cm": {"1": 159.0, "2": 150.0, "3": 164.0, "4": 149.0, "5": 142.0, "6": 146.0}, "at_other_broadenings_microohm_cm": {"0.05 eV": 159.0, "0.2 eV": 146.0, "0.4 eV": 141.0}, "notes_on_the_results": {"cautions": ["In cells 1, 2 and 3, the program found no broadening at which the conductivity is level at 300 K.", "Among the checked alloys that were calculated at 100 to 200 µΩ cm, one constant did as well as this method (22%), so a small difference from another such alloy may not be real."]}}, "thermal_conductivity": {"method": "The electrons' part is from the same Kubo–Greenwood sums, in r²SCAN without spin, by our plane-wave PAW DFT code. The vibrations' part is by the harmonic theory of Allen and Feldman, in r²SCAN without spin, by our plane-wave PAW DFT code. That relaxed the atoms of cells 1 and 2 again, and found the force constants by perturbation theory, at 500 eV and Γ with the levels smeared by 0.2 eV. They were interpolated to 4×4×4 wavevectors, and the theory's delta function was given a standard deviation of 0.44 to 0.45 meV. The structure is frozen at every temperature. Anharmonicity and the long free paths of sound waves are left out.", "known_error": "It failed our check on 17 totals from laboratories, with a root-mean-square error of the logarithm of 44%, against 42% for a guess from one resistivity for all. Without one paper's three Fe–Sn films, whose values are indirect, those are 27 and 39%. By a split made afterwards, the seven non-magnetic ones, all bulk glasses of Zr or Pd, give 9 and 15%, but are too few to judge by. The electrons' part has the resistivity's error. In five non-magnetic glasses the vibrations' part was 0.4 to 0.8 of what the measured total leaves after the Wiedemann–Franz law. Only room temperature was compared.", "total_at_300_k_w_per_m_k": 5.41, "electrons_part_at_300_k_w_per_m_k": 4.89, "their_lorenz_number_v2_per_k2": 2.47e-08, "vibrations_part_at_300_k_w_per_m_k": 0.52, "total_by_temperature_w_per_m_k": {"100 K": 2.04, "150 K": 2.91, "200 K": 3.75, "250 K": 4.58, "300 K": 5.41, "400 K": 7.09, "500 K": 8.8, "600 K": 10.5}}, "thermopower": {"method": "The same Kubo–Greenwood sums, in r²SCAN without spin, by our plane-wave PAW DFT code.", "known_error": "It isn't converged in the mesh or the broadening, and halving or doubling that flipped its sign in about a third of 270 alloys. In three papers' nine glasses, eight of them based on Ca or Ga, its sign was right, and its root-mean-square error was 4 µV/K, against 6 for guessing zero. It didn't follow their changes with composition.", "at_300_k_microvolt_per_k": 2.8, "its_standard_error_over_the_cells": 0.9, "at_other_broadenings_microvolt_per_k": {"0.05 eV": 5.2, "0.2 eV": 2.2}}, "density_of_states": {"method": "Our sums over the same levels, in r²SCAN without spin, by our plane-wave PAW DFT code, each broadened by exp(−x²/s²) with s = 0.15 eV, and counting both spins.", "known_error": "It wasn't checked against measurements. A measured Sommerfeld coefficient is larger than the bare one, by the electrons' coupling to vibrations and spins.", "at_the_fermi_level_per_ev_and_atom": 0.87, "bare_sommerfeld_coefficient_mj_per_k2_and_mole_of_atoms": 2.0, "by_depth_below_the_fermi_level_per_ev_and_atom": {"0.5 eV": 1.06, "1 eV": 1.2, "1.5 eV": 1.29, "2 eV": 1.29, "2.5 eV": 1.06, "3 eV": 0.83, "3.5 eV": 0.86, "4 eV": 0.74, "4.5 eV": 0.52, "5 eV": 0.28, "5.5 eV": 0.16, "6 eV": 0.12, "6.5 eV": 0.09, "7 eV": 0.06, "7.5 eV": 0.05, "8 eV": 0.0}}, "thermodynamics": {"method": "Our harmonic sums over the modes of cells 1 and 2, in r²SCAN without spin, by our plane-wave PAW DFT code, at constant volume and with no part for electrons or spins.", "known_error": "They weren't checked against measurements. They leave out anharmonicity, expansion, the glass transition and the configurational entropy.", "heat_capacity_j_per_g_k": {"100 K": 0.13, "150 K": 0.154, "200 K": 0.164, "250 K": 0.169, "300 K": 0.172, "400 K": 0.175, "500 K": 0.176, "600 K": 0.177}, "vibrational_entropy_at_300_k_j_per_k_and_mole_of_atoms": 38.7, "zero_point_energy_mev_per_atom": 25.1}, "run_times": ["r²SCAN ground state and Kubo–Greenwood sums in our DFT code, 6 runs (100 atoms): 317 to 453 s each on 16 vCPUs (AMD EPYC).", "r²SCAN relaxation, perturbation theory and Allen–Feldman sums in our DFT code, 2 runs (100 atoms): 3,341 to 3,735 s each on 16 vCPUs (AMD EPYC)."]}